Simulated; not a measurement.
{"formula": "GdAgGe", "space_group": "P-62m", "property": "a calculation that gave no result", "of": {"calculation": "a metal's optical spectrum", "settings": {"wavelength": 633, "thickness": 10, "windows": true}}, "method": {"name": "a metal's optical spectrum, for the crystal as relaxed in r²SCAN", "program": "dft"}, "notes": ["The remaining notes are on the crystal's structure and ground state.", "r²SCAN can choose the wrong magnetic order in a metal."], "caution": "The crystal's structure or ground state is in some doubt; see the notes after the results.", "structure": {"cell": {"a": 7.19, "c": 4.241}, "sites": [["Gd", "3f", 0.4153, 0, 0], ["Ag", "3g", 0.7502, 0, 0.5], ["Ge", "1a", 0, 0, 0], ["Ge", "2d", "1/3", "2/3", 0.5]], "relaxed_in": "r²SCAN", "starting_structure": "a measured one from the Crystallography Open Database"}, "ground_state": {"method": "r²SCAN", "program": "dft", "energy_above_hull_meV_per_atom": 0, "magnetic_order": "antiferromagnetic", "kind_of_order_is_decided_in_this_method": false}, "notes_on_the_results": {"notes": ["It was stopped before it finished.", "The remaining notes are on the crystal's structure and ground state.", "Learned potentials relaxed some other structures of this formula and put them higher, and DFT didn't calculate them, so one may still be lower.", "The magnetic order is undecided, since the lowest states are too close to rank with confidence."]}, "run_times": {"this_calculation": ["r²SCAN single point with independent-particle optics, unfinished (18 atoms, 288 k-points, 180 empty bands, spin-polarised): 7.5 h on 16 vCPUs (AMD EPYC)."]}}